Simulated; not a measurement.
{"formula": "Ta3Mn3N", "space_group": "I4_1md", "property": "relaxed structure and formation energy", "method": {"name": "r²SCAN", "program": "dft", "known_error": "On magnetic metals in our tests, it missed measured formation enthalpies by 0.08 eV per atom and volumes by 2% on average. Its competing phases and elements may have used one too. Put on one zero, their energies agreed within 0.13 meV per atom in nine of ten, but about one magnetic run in fifty ended in another state."}, "notes": ["A learned potential took the relaxation's first steps, and DFT finished it. No distortion of lower symmetry was looked for, except any that an order of spins or orbitals brings, so the crystal may be unstable against one.", "The values with spin–orbit coupling rest on a further run, with no atom moved and the spins started along c. All the others leave it out.", "The hull is built from a list of measured and predicted phases of these elements, in the same method. Most of those were relaxed by a learned potential and then loosely by DFT, which in a few left the potential's cell as it was.", "In our tests the cohesive energies of 22 transition metals missed by 0.4 eV per atom on average, and a compound carries its elements' errors in proportion.", "The states at the Fermi level are averaged over about 0.1 eV.", "A label such as Ta1 counts that element's sites, in the structure's order.", "The formation energy is relative to bcc Ta, antiferromagnetic δ-Mn (lower in r²SCAN than its usual form) and N₂ molecules.", "r²SCAN can give a metal moments that are too large, or that the real one lacks, and can choose the wrong order.", "r²SCAN's large moments on Mn made several metals' volumes over 5% too large in our tests."], "caution": "Some of these results are doubtful; see the notes after them.", "structure": {"cell": {"a": 8.16, "c": 11.522}, "sites": [["Ta", "4a", 0, 0, 0], ["Ta", "4a", 0, 0, 0.3806], ["Ta", "16c", 0.1865, 0.1898, 0.1803], ["Mn", "8b", 0, 0.1686, 0.5961], ["Mn", "8b", 0, 0.2385, 0.813], ["Mn", "8b", 0, 0.3405, 0.0068], ["N", "8b", 0, 0.247, 0.3077]], "relaxed_in": "r²SCAN", "before_relaxation": {"source": "a calculated one from the Materials Cloud three-dimensional crystals database, as copied in the data set Massive Atomic Diversity", "space_group": "Fd-3m", "origin_choice": 2, "cell": {"a": 11.215}, "sites": [["Ta", "48f", 0.429, 0.125, 0.125], ["Mn", "16c", 0, 0, 0], ["Mn", "32e", 0.2019, 0.2019, 0.2019], ["N", "16d", 0.5, 0.5, 0.5]]}}, "values": {"formation_energy_eV_per_atom": -0.505, "energy_above_hull_meV_per_atom": 0, "cohesive_energy_eV_per_atom": 5.98, "band_gap_eV": 0.0, "states_at_fermi_level_per_eV_per_atom": 0.41, "unenhanced_sommerfeld_coefficient_mJ_per_K2_per_mol_of_atoms": 0.97, "density_g_per_cm3": 12.5, "volume_Å3_per_atom": 13.7, "magnetic_order": "ferrimagnetic", "kind_of_order_is_decided_in_this_method": false, "net_moment_μB_per_formula_unit": 2.64, "formation_energy_with_spin_orbit_eV_per_atom": -0.508, "band_gap_with_spin_orbit_eV": 0.0, "states_at_fermi_level_with_spin_orbit_per_eV_per_atom": 0.42, "dimensions_of_bonding": 3, "is_polar": true, "nearest_neighbours_Å": {"Ta–N": 2.16, "Mn–Mn": 2.38}, "neighbours": {"Ta1, Ta2 and Ta3": "2 N at 2.16 to 2.18 Å (135 to 144° apart), 6 Mn at 2.73 to 3.09 Å and 8 Ta at 3.00 to 3.17 Å", "Mn1": "6 Mn at 2.56 to 2.75 Å and 6 Ta (3 at 2.73, 1 at 2.84 and 2 at 2.97 Å)", "Mn2": "6 Mn at 2.38 to 2.57 Å and 6 Ta (3 at 2.90, 1 at 2.99 and 2 at 3.04 Å) [icosahedron]", "Mn3": "6 Mn at 2.38 to 2.65 Å and 6 Ta at 2.78 to 3.09 Å", "N": "6 Ta (2 at 2.16, 3 at 2.17 and 1 at 2.18 Å) [NTa₆ octahedron]"}, "lowest_mixture_of_other_formulas": [{"formula": "Ta2N", "space_group": "P-31m", "share_of_atoms": 0.429, "formation_energy_eV_per_atom": -1.035, "structure_is_from": "the Materials Project"}, {"formula": "TaMn", "space_group": "Pm-3m", "share_of_atoms": 0.286, "formation_energy_eV_per_atom": -0.131, "structure_is_by_analogy": true}, {"formula": "Mn", "share_of_atoms": 0.286}], "energy_above_that_mixture_meV_per_atom": -24}, "notes_on_the_results": {"notes": ["The crystal's relaxation began in space group Fd-3m with 28 atoms in the primitive cell, and didn't keep that symmetry.", "No other structure of this formula was found to lie lower.", "The magnetic order is undecided, since the runs disagree on how the lowest states rank."]}, "run_times": {"relaxation_and_ground_state": ["The learned potential PET-OMat, first guess at the structure, which DFT may not use (28 atoms): 14 s on 4 vCPUs (Intel Xeon).", "r²SCAN single point, 29 runs: from 8 s (28 atoms, 5×5×5 k-mesh, light settings) to 8.2 min (56 atoms, 64 k-points, spin-polarised, light settings) on 4 vCPUs, summing to 53 min.", "r²SCAN single point, 3 runs (spin-polarised, light settings): from 5 s (56 atoms, 64 k-points) to 5 s (28 atoms, 5×5×5 k-mesh) on one H100 GPU, summing to 15 s.", "r²SCAN single point, 13 runs (spin-polarised): from 11 s to 2.3 min (both of those: 28 atoms, 5×5×5 k-mesh, light settings) on 16 vCPUs, summing to 10 min.", "r²SCAN relaxation, 2 runs (28 atoms, 5×5×5 k-mesh, spin-polarised): 3.9 min (7 steps) and 4.2 min (6 steps) on 4 vCPUs.", "r²SCAN relaxation, 6 runs (28 atoms, 5×5×5 k-mesh, spin-polarised): from 35 s (10 steps) to 5.5 min (7 steps) on 16 vCPUs, summing to 9.5 min.", "r²SCAN relaxation, 3 runs (28 atoms, 5×5×5 k-mesh, spin-polarised): from 6 s (9 steps) to 12 s (7 steps) on one H100 GPU, summing to 27 s.", "r²SCAN single point (28 atoms, 5×5×5 k-mesh, spin-polarised, light settings): 63 s on 16 vCPUs (AMD EPYC 9R05).", "r²SCAN single point, 3 runs (28 atoms, 5×5×5 k-mesh, spin-polarised, light settings): 69 s to 39 min each on 4 vCPUs (Intel Xeon), summing to 46 min.", "r²SCAN single point (28 atoms, 5×5×5 k-mesh, spin-polarised, light settings): 43 s on one H100 GPU.", "r²SCAN single point, with its SCF unconverged (28 atoms, 5×5×5 k-mesh, spin-polarised, light settings): 6.9 min on 4 vCPUs (AMD EPYC).", "r²SCAN single point with band energies (28 atoms, 6×6×6 k-mesh, bands at 59 k-points, spin-polarised): 6 s on one H100 GPU.", "r²SCAN single point with density of states (28 atoms, 75 k-points, 600-point k-mesh for the density of states, spin-polarised): 5 s on one H100 GPU.", "r²SCAN+SOC single point with density of states (28 atoms, 75 k-points, 600-point k-mesh for the density of states): 11 min on 16 vCPUs (AMD EPYC).", "Together these used 16 vCPU-hours and 95 s of an H100."]}}